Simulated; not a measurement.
{"formula": "Hf3FeSi3", "space_group": "C2/m", "property": "altermagnetism and spin splitting", "method": {"name": "r²SCAN", "program": "dft", "known_error": "Its classing of a given order agreed with a second analysis for all 137 antiferromagnets in our tests, so it is as sure as the calculated order and structure."}, "notes": ["In the calculated order, spins are opposed in half of the Fe–Fe pairs at 2.94 Å and in all at 3.83 Å. The real crystal's pattern can be another.", "The values leave out spin–orbit coupling.", "The remaining notes are on the crystal's structure and ground state.", "r²SCAN puts the magnetic metals Cr, Fe and Co too low in energy beside many of their compounds, so one that has been made can seem unstable, most of all where that element is among its competing phases.", "r²SCAN can give a metal moments that are too large, or that the real one lacks, and can choose the wrong order."], "values": {"is_altermagnet": false, "largest_spin_moment_within_a_sphere_μB": 1.46}, "structure": {"cell": {"a": 9.793, "b": 3.828, "c": 12.762, "beta": 110.49}, "sites": [["Hf", "4i", 0.0248, 0, 0.3791], ["Hf", "4i", 0.1055, 0, 0.9193], ["Hf", "4i", 0.2464, 0, 0.2256], ["Fe", "4i", 0.2616, 0, 0.59], ["Si", "4i", 0.3659, 0, 0.4514], ["Si", "4i", 0.3843, 0, 0.9254], ["Si", "4i", 0.4605, 0, 0.7631]], "relaxed_in": "r²SCAN", "starting_structure": "a calculated one from the Alexandria database"}, "ground_state": {"method": "r²SCAN", "program": "dft", "energy_above_hull_meV_per_atom": 8, "magnetic_order": "antiferromagnetic"}, "notes_on_the_results": {"notes": ["It isn't an altermagnet, since a translation takes one spin's atoms to the other's, which makes the two spins' bands the same at every k-point. None of the orders that were searched is one."]}}